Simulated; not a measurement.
{"step": "CH3* → CH2* + H*", "face": "ε-TaN(10-11)", "about": "Part of a network of reactions for the thermal atomic layer deposition of TaN on itself. The slab was cut from the crystal at rev-vdW-DF2's lattice (a = 5.210, c = 2.913 Å), and is 9.2 Å thick, with its lowest 58% of atoms held and N outermost. In rev-vdW-DF2 it had the lowest surface energy of 12 endings with the film's own formula, of 4 low-index faces that aren't polar, each in its smallest cell. In rev-vdW-DF2's tests of this slab with Cl, CO and an adatom, a finer k-mesh than the energies' moved an energy of adsorption by up to 0.02 eV (0.7%), a wider cell (where the site was the same) by 0.006 eV (0.3%), and more held layers by 0.03 eV (1.1%), where the percentages are of those energies' mean size. Vibrations are taken on a rigid slab, so by the reduced mass the stretch of a bond to one of its N, other than H's, can be a quarter or more too low. The film is taken to be this form of the crystal, though it may grow in another, or be amorphous.", "method": "Plane-wave PAW DFT in our DFT code. rev-vdW-DF2 made the structures and vibrations, from starts that learned potentials proposed, and r²SCAN+rVV10, optB88-vdW and RPBE are single points on those structures. optB88-vdW is close kin to rev-vdW-DF2, so their agreement shows little, and RPBE has no dispersion, so it binds large fragments too weakly. A star marks what is adsorbed. Each fragment is alone in its cell on a clean face, where a film that grows is crowded and rough. Energies are electronic, with no zero-point energy unless they say so. The slab is Ta48N48, with its lowest 56 atoms held, in a cell of 1.12 nm² by 25 Å, with a dipole correction. Its k-mesh is 2×2 shifted for structures and 3×3 shifted for energies, which are extrapolated from a Gaussian smearing of 0.2 eV. Each energy had a search for lower electronic states. rev-vdW-DF2's also tested for a magnet, and the other methods have spin only where it found one. Wavenumbers are with the slab held still, so by the reduced mass the stretch of a bond to one of its atoms is too low, by up to about half where that atom is much the lighter. Reactants and products are each at their lowest found, and apart, from runs that aren't among those timed here. Atoms count as bonded within 1.22 times the sum of their covalent radii plus 0.1 Å, and hollows of different stacking aren't told apart.", "search": "The learned potential PET-MAD began 18 scans and 40 guesses with the bonds half made, and refined the lowest, which it also tried at 24 other places. Another learned potential climbed from 32 copies of the lowest tops. DFT tried 2 of the lowest paths, and a lower one may exist. Moves between sites and conformers are taken to be faster than the step. One calculator jumped between all these structures, which is the likely cause of any warning on its trajectory's energy.", "known_errors": ["Against 15 barriers of small molecules on Ru, Rh, Ir and NiAl, derived from measurements (three are those of functionals that match molecular beams, one of them RPBE), the mean absolute error was 0.41 eV (46% of the mean size) in rev-vdW-DF2, 0.50 (55%) in r²SCAN+rVV10, 0.35 (39%) in optB88-vdW and 0.16 (18%) in RPBE. On average rev-vdW-DF2 put the 7 from the gas 0.56 eV (77%) too low, the 5 splittings on the surface 0.29 eV (31%) too low and the 3 recombinations 0.28 eV (22%) too high. In rev-vdW-DF2, 29 differences between them of over 0.2 eV (0.87 on average) were 58% off, and 86% had the right sign. So rev-vdW-DF2 missed our pass mark (0.2 eV and 25%, with differences under 50% off and 85% right in sign). RPBE met it. Trends between faces are barely tested. No measured case had a halogen, a precursor or a large ligand, or was on Mo or a silicide.", "A random 162 steps were searched again on PET-MAD alone, about three times as hard and from another seed. In rev-vdW-DF2 its top was over 0.1 eV lower (about 14% of a typical barrier) in 24, and that much higher in 11. Only 10 of the lower ones were converged saddles that lead to the products, and those were at most 0.5 eV lower.", "As a test of the program alone, VASP made r²SCAN+rVV10 single points on the same structures for 1099 steps of smaller fragments without spin. Its barriers differed from our DFT code's by a mean 0.004 eV (0.6% of their mean size), and by at most 0.03."], "outcome": "The top is a saddle that was converged on DFT's forces, with a negative curvature along its mode. DFT relaxations from its two sides gave the structures before and after it. Those could stop at 0.05 eV/Å, so either may be a shelf and no true minimum.", "top_above_the_reactants_eV": {"rev-vdW-DF2": 0.55, "r²SCAN+rVV10": 0.57, "optB88-vdW": 0.62, "RPBE": 0.72, "range": "0.17 eV, 28% of their mean size (0.07 eV without RPBE)"}, "reaction_energy_eV": {"rev-vdW-DF2": -0.65, "r²SCAN+rVV10": -0.64, "optB88-vdW": -0.59, "RPBE": -0.4, "range": "0.25 eV, 44% of their mean size (0.06 eV without RPBE)", "signs": "agree"}, "rates": {"about": "By transition-state theory, at kT/h over the highest in free energy of the top and the two sides, with no tunnelling, diffusion or count of equivalent paths. Where two fragments meet, a constant is per site, and is to be multiplied by both coverages. The adsorbate's atoms vibrate harmonically on a rigid slab, with imaginary modes and those under 50 cm⁻¹ raised to that, which understates the entropy of what is loosely bound.", "°C": [200, 300, 400], "forward": {"rev-vdW-DF2_zero_point_change_to_the_top_eV": -0.1, "rev-vdW-DF2_prefactor_over_the_top_at_300_°C_per_s": "1.2e+12", "log10_rate_constant_per_s": {"rev-vdW-DF2": [7.3, 8.1, 8.7], "r²SCAN+rVV10": [7.0, 7.9, 8.5], "optB88-vdW": [6.5, 7.5, 8.2], "RPBE": [5.5, 6.6, 7.4], "range": [1.8, 1.5, 1.3], "range_without_RPBE": [0.8, 0.6, 0.5]}}, "backward": {"rev-vdW-DF2_zero_point_change_to_the_top_eV": 0.0, "rev-vdW-DF2_prefactor_over_the_top_at_300_°C_per_s": "8.8e+12", "log10_rate_constant_per_s": {"rev-vdW-DF2": [0.2, 2.4, 4.0], "r²SCAN+rVV10": [0.0, 2.3, 3.9], "optB88-vdW": [0.1, 2.4, 4.0], "RPBE": [1.0, 3.1, 4.6], "range": [1.0, 0.8, 0.7], "range_without_RPBE": [0.2, 0.1, 0.1]}}}, "in_rev-vdW-DF2": {"apart": {"CH3*": "C to 1 Ta", "CH2*": "C to 3 Ta; H to 1 Ta", "H*": "H to 2 Ta"}, "along_the_path": {"before": {"eV_against_the_top_on_the_structures_mesh": -0.55, "parting_C1–H4_Å": 1.13, "bonded": "C to 2 Ta"}, "top": {"eV_against_the_top_on_the_structures_mesh": 0.0, "parting_C1–H4_Å": 1.47, "bonded": "C to 2 Ta; H to 1 Ta"}, "after": {"eV_against_the_top_on_the_structures_mesh": -0.76, "parting_C1–H4_Å": 2.37, "bonded": "C to 2 Ta; H to 2 Ta"}}, "at_the_top": {"bonds_to_the_slab_Å": {"C1–Ta(s)": [2.29, 2.34], "H4–Ta(s)": [1.87]}, "own_bonds_Å": {"C1–H2": 1.1, "C1–H3": 1.11}, "bader_charge_e": -0.83, "bader_charges_e": {"C1": -0.69, "H2": 0.01, "H3": 0.03, "H4": -0.18}, "work_function_eV": {"clean": 4.28, "with_it": 4.31}, "d_band_centre_of_the_bonded_atoms_when_clean_eV": 0.88, "largest_move_of_a_slab_atom_Å": 0.17, "wavenumbers_cm-1": "1105i 203 311 463 528 689 871 961 1322 1714 2885 2954", "structure_Å": "C1 0.00 0.00 0.98; H2 0.26 -0.83 1.67; H3 -0.58 0.74 1.58; H4 1.42 -0.06 0.60; Ta(s) -1.15 -1.04 -0.76; Ta(s) 1.05 1.39 -0.50"}}, "run_times": ["a search for a fragment's poses with the learned potential PET-MAD (100 atoms): 211 s on 16 vCPUs (AMD EPYC).", "a search for a step's saddles with the learned potential PET-MAD (100 atoms): 880 s on 16 vCPUs (Intel Xeon).", "rev-vdW-DF2 search for a saddle and its ends in our DFT code, with the learned potential PET-MAD choosing the steps (100 atoms): 1,112 s on 16 vCPUs (Intel Xeon).", "rev-vdW-DF2 relaxation of a slab in our DFT code (96 atoms): 72 s on 16 vCPUs (AMD EPYC).", "rev-vdW-DF2 single point on a slab in our DFT code, with a search for lower electronic states, 3 runs (96 to 100 atoms): 51 to 1,028 s each on 16 vCPUs (AMD EPYC, Intel Xeon).", "r²SCAN+rVV10 single point on a slab in our DFT code, with a search for lower electronic states, 2 runs (96 to 100 atoms): 250 to 514 s each on 16 vCPUs (AMD EPYC, Intel Xeon).", "optB88-vdW single point on a slab in our DFT code, with a search for lower electronic states, 2 runs (96 to 100 atoms): 78 to 113 s each on 16 vCPUs (AMD EPYC).", "RPBE single point on a slab in our DFT code, with a search for lower electronic states, 2 runs (96 to 100 atoms): 140 to 153 s each on 16 vCPUs (Intel Xeon).", "searches for saddles and their ends with a learned potential, and not DFT (100 atoms): 17 s on one shared H100.", "rev-vdW-DF2 force constants of an adsorbate by finite differences in our DFT code (100 atoms): 1,248 s on 16 vCPUs (Intel Xeon)."]}